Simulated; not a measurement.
{"formula": "AgTeSe3", "space_group": "C2/m", "property": "electric field gradients and quadrupole couplings", "method": {"name": "r²SCAN+rVV10", "program": "dft", "known_error": "In our tests on 74 crystals, 83 quadrupole couplings of various elements lay typically 10% from the measured ones, and within 25% four times in five, though small ones can be far off."}, "notes": ["The gradients are for atoms at rest. Vzz is the tensor's principal value of largest size. A site's number counts its element's sites in the structure's order.", "Spin–orbit coupling is left out, which can move the gradients at and beside Te. In our tests it moved some heavy elements' by next to nothing, and Bi's in Bi₂Se₃ by over half.", "The remaining notes are on the crystal's structure and ground state.", "r²SCAN+rVV10 puts Cu's and Ag's filled d levels too high, so such a compound's gap is typically 0.6 to 1.1 eV too narrow, and can close."], "caution": "Some of these results are doubtful; see the notes after them.", "values": {"sites": {"Ag": {"Vzz_1e21_V_per_m2": 12.5, "asymmetry": 0.81, "Vzz_axis": "at 89° to its shortest bond (to Se)"}, "Te": {"Vzz_1e21_V_per_m2": -58.0, "asymmetry": 0.05}, "Se1": {"Vzz_1e21_V_per_m2": 39.8, "asymmetry": 0.2}, "Se2": {"Vzz_1e21_V_per_m2": -23.3, "asymmetry": 0.06}, "Se3": {"Vzz_1e21_V_per_m2": 38.0, "asymmetry": 1.0}}}, "structure": {"cell": {"a": 15.283, "b": 3.945, "c": 9.763, "beta": 120.17}, "sites": [["Ag", "4i", 0.1723, 0, 0.0653], ["Te", "4i", 0.134, 0, 0.5101], ["Se", "4i", 0.3438, 0, 0.687], ["Se", "4i", 0.3596, 0, 0.2853], ["Se", "4i", 0.4618, 0, 0.0834]], "relaxed_in": "r²SCAN+rVV10", "starting_structure": "a calculated one from the Alexandria database"}, "ground_state": {"method": "r²SCAN+rVV10", "program": "dft", "energy_above_hull_meV_per_atom": 76, "magnetic_order": "none"}, "notes_on_the_results": {"notes": ["By Löwdin's projections, Ag's d orbitals hold 9.87 electrons, and dxy + dx²−y² − (dxz + dyz)/2 − dz² is −0.02, with z along the axis of Vzz. These counts move charge from anions to cations, so they compare only between sites with like neighbours, and to about 0.03 electron. A positive imbalance makes Vzz more positive, but uneven p orbitals, which aren't counted, often outweigh it.", "At Te, Se1, Se2 and Se3, a coarser mesh of k-points may change the gradient by up to a quarter, or by 0.04 × 10²¹ V/m² where it is small.", "Where the asymmetry is near 1, Vzz's sign and axis say little.", "The remaining notes are on the crystal's structure and ground state.", "The crystal's relaxation began in space group P-1 with 10 atoms in the primitive cell, and ended within 0.03 Å of the higher symmetry of space group C2/m."]}, "run_times": {"this_property": ["r²SCAN+rVV10 single point with electric field gradients, 2 runs (10 atoms): 47 s (768 k-points) and 94 s (1,694 k-points) on 16 vCPUs (AMD EPYC).", "r²SCAN+rVV10 single point (10 atoms, 420 k-points): 40 s on 16 vCPUs (AMD EPYC).", "Together these used 48 vCPU-minutes."]}}